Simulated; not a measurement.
{"formula": "C18H26Lu2N2O20", "space_group": "P-1", "property": "spin–orbit splittings at the band edges", "method": {"name": "r²SCAN with spin–orbit coupling", "program": "dft", "known_error": "In our tests on 11 semiconductors with no atom heavier than tellurium, r²SCAN's split-off energies were typically 5% under the measured ones (in Carrier and Wei, arXiv:cond-mat/0403409), while its gaps are usually too narrow, and its spin splittings have had only one test against measurement (Sakano et al., arXiv:1205.3005)."}, "notes": ["The bands, and so the gap, were made self-consistent with spin–orbit coupling, with no atom moved.", "The crystal has an inversion, which with time reversal keeps every level twofold, so no band's spins are split.", "r²SCAN puts lutetium's filled 4f level too high, so it may form the valence top here or mix into it, where a real crystal's doesn't.", "Coordinates of k are in the reciprocal axes of the conventional cell.", "The remaining notes are on the crystal's structure and ground state.", "The gap in r²SCAN+rVV10 is typically 20 to 30% too narrow, by our tests."], "values": {"r²SCAN_gap_without_the_coupling_eV": 3.71, "r²SCAN_gap_with_the_coupling_eV": 3.68, "valence_top_at": "Γ", "conduction_bottom_at": "zone-boundary point k = (0, 0.5, 0)", "valence_spin_splitting_meV": 0, "valence_spin_splitting_coefficient_α_eV_Å": 0, "conduction_spin_splitting_meV": 0, "conduction_spin_splitting_coefficient_α_eV_Å": 0}, "structure": {"cell": {"a": 5.252, "b": 8.596, "c": 15.175, "alpha": 107.32, "beta": 90.91, "gamma": 95.08}, "sites": [["N", "2i", 0.153, 0.1427, 0.3903], ["H", "2i", 0.0529, 0.0192, 0.644], ["H", "2i", 0.0363, 0.9032, 0.8976], ["H", "2i", 0.0867, 0.2216, 0.2767], ["H", "2i", 0.3197, 0.1422, 0.6529], ["H", "2i", 0.1361, 0.7429, 0.9036], ["H", "2i", 0.2832, 0.8752, 0.1552], ["H", "2i", 0.2598, 0.9545, 0.0273], ["H", "2i", 0.2078, 0.5811, 0.5672], ["H", "2i", 0.2441, 0.0847, 0.5083], ["H", "2i", 0.4867, 0.7617, 0.1736], ["H", "2i", 0.3439, 0.6485, 0.0311], ["H", "2i", 0.4569, 0.069, 0.1024], ["H", "2i", 0.4317, 0.3825, 0.0564], ["Lu", "2i", 0.0584, 0.6474, 0.2578], ["C", "2i", 0.2199, 0.2303, 0.3338], ["C", "2i", 0.2264, 0.4662, 0.9067], ["C", "2i", 0.306, 0.7238, 0.4312], ["C", "2i", 0.3078, 0.1556, 0.4631], ["C", "2i", 0.3865, 0.6596, 0.5791], ["C", "2i", 0.4501, 0.3292, 0.3458], ["C", "2i", 0.431, 0.555, 0.9787], ["C", "2i", 0.4616, 0.7453, 0.5176], ["C", "2i", 0.5143, 0.4289, 0.2824], ["O", "2i", 0.0406, 0.5419, 0.8924], ["O", "2i", 0.1017, 0.6312, 0.4144], ["O", "2i", 0.1408, 0.1335, 0.6707], ["O", "2i", 0.1926, 0.8589, 0.9107], ["O", "2i", 0.2846, 1.0124, 0.0942], ["O", "2i", 0.2406, 0.3211, 0.8555], ["O", "2i", 0.3144, 0.7971, 0.1896], ["O", "2i", 0.3344, 0.4614, 0.2368], ["O", "2i", 0.2552, 0.5233, 0.7206], ["O", "2i", 0.3856, 0.7946, 0.3725]], "relaxed_in": "r²SCAN+rVV10", "starting_structure": "a measured one from the Crystallography Open Database"}, "ground_state": {"method": "r²SCAN+rVV10", "program": "dft", "energy_above_hull_meV_per_atom": 116, "magnetic_order": "none"}, "notes_on_the_results": {"notes": ["Without the coupling, neither edge is a threefold level that lies clear of the other bands, so no split-off energy is given.", "The remaining notes are on the crystal's structure and ground state.", "Its volume ends 9% smaller than in the measured structure from which it began. The calculation leaves out thermal and zero-point expansion."]}, "run_times": {"this_property": ["r²SCAN single point, 2 runs (68 atoms): 13 s (24 k-points) and 33 s (64 k-points) on 16 vCPUs (AMD EPYC).", "r²SCAN single point with band energies, 2 runs (68 atoms, 24 k-points): 20 s (bands at 51 k-points) and 27 s (bands at 76 k-points) on 16 vCPUs (AMD EPYC).", "r²SCAN+SOC single point with band energies (68 atoms, 24 k-points, with a search for the band edges over many further k-points): 36 s on 16 vCPUs (AMD EPYC).", "Together these used 34 vCPU-minutes."]}}